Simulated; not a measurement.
{"formula": "Ni5AgZn6", "space_group": "Cmmm", "property": "orbital make-up of the electronic states", "method": {"name": "r²SCAN, with Löwdin's projections of the states", "program": "our DFT code", "known_error": "In our tests on 61 crystals, our DFT code and VASP agreed within 0.05 eV on a centre and 1 point on a share nine times in ten, but another choice of orbitals often changes a share by 10 to 60% of itself, and typically moves a centre by 0.1 eV, or by 0.3 for an early metal's d and 0.7 for a metal's p."}, "notes": ["Our DFT code projects the states on free atoms' orbitals, made orthogonal by Löwdin's method, and our own script averages over energy, so counts and shares are approximate.", "A shell's centre is the mean energy of the middle 80% of its filled states, over all its element's atoms, and its marks are the means around their 10% and 90% points. Its count includes its share of the bonds, so a formally empty shell has one too.", "In our tests against measurement (in arXiv:1505.05245 and arXiv:2007.11150), r²SCAN put the d states of Zn and Cd 1.6 to 3.2 eV too high.", "Energies are from the Fermi level, and states are counted down to −12 eV, or −17 for Zn 3d. A shell may have gaps between its marks, so its centre is a mean and needn't be a level. Weight in a distant band can pull a mark far out, and the centre too.", "Densities of states are of both spins, and are converged to about 5%, except beside narrow peaks and in dips. Those at the Fermi level are averaged over about 0.1 eV, so beside a steep edge they take in its tail."], "caution": "Some of these results are doubtful; see the notes after them.", "values": {"filled_shells": {"Ni 3d": {"electrons_per_atom": 9.1, "centre_eV": -1.76, "lower_mark_eV": -3.3, "upper_mark_eV": -0.9}, "Ag 4d": {"electrons_per_atom": 9.8, "centre_eV": -5.82, "lower_mark_eV": -7.6, "upper_mark_eV": -4.3}, "Zn 3d": {"electrons_per_atom": 10.0, "centre_eV": -7.56, "lower_mark_eV": -8.1, "upper_mark_eV": -6.8}}, "states_at_the_fermi_level_per_eV_per_atom": 0.29, "mean_states_per_eV_per_atom_in_ranges_from_the_fermi_level": {"−1.5 to 0 eV": 1.24, "−0.3 to 0 eV": 0.3, "0 to 0.3 eV": 0.33, "0 to 1.5 eV": 0.33}, "shares_at_the_fermi_level_percent": {"Ni 3d": 50, "Zn 3d": 1, "Ag 4d": 1, "the rest": 48}, "states_at_the_fermi_level_per_eV_per_atom_of_its_element": {"Ni 3d": 0.34, "Ag 4d": 0.036, "Zn 3d": 0.008}}, "structure": {"cell": {"a": 3.799, "b": 11.429, "c": 6.749}, "sites": [["Ni", "2a", 0, 0, 0], ["Ni", "4i", 0, 0.3342, 0], ["Ni", "4j", 0, 0.3284, 0.5], ["Ag", "2d", 0, 0, 0.5], ["Zn", "4l", 0, 0.5, 0.2337], ["Zn", "8n", 0, 0.1711, 0.2409]], "relaxed_in": "r²SCAN", "starting_structure": "a calculated one from the Alexandria database"}, "ground_state": {"method": "r²SCAN", "program": "our DFT code", "energy_above_hull_meV_per_atom": 38, "magnetic_order": "none"}, "notes_on_the_results": {"notes": ["Within 1.5 eV of the Fermi level the density of states, per eV and atom and averaged over about 0.1 eV, is highest (3.04) at −1.20 eV. It stays above half of that from −1.53 to −0.93 eV, which reaches beyond those 1.5 eV. Within 1.5 eV of the Fermi level it is lowest (0.24) at +1.30 eV.", "The rest of the states lies in shells that aren't named, such as most elements' outer s, or in no orbital, as between the atoms. At the Fermi level it is so large that the named shells are a poor description. Most metals' empty p shells aren't projected on, so their neighbours' counts and shares take in part of that weight."]}, "run_times": {"this_property": ["Our DFT code, r²SCAN single point with density of states (12 atoms, 600 k-points, 3,240-point k-mesh for the density of states): 63 s on 16 vCPUs (AMD EPYC)."]}}